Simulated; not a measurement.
{"formula": "CaCo2Mn4O12", "space_group": "P1", "property": "relaxed structure and formation energy", "method": {"name": "r²SCAN+U+rVV10 (U = 2.3 eV on Co and 1.7 eV on Mn)", "program": "dft", "known_error": "On oxides and halides with a U in our tests, it missed measured formation enthalpies by 0.03 eV per atom and volumes by 2% on average. Its competing phases and elements may have used any of our builds. Put on one zero, their energies agreed within 0.13 meV per atom in nine of ten, but about one magnetic run in fifty ended in another state."}, "notes": ["The hull is built from a list of measured and predicted phases of these elements, in the same method. Most of those were relaxed by a learned potential and then loosely by DFT, which in a few left the potential's cell as it was.", "The energies of the metals with a U, and of O₂, F₂ and Cl₂, each have a shift that is fitted to measured formation enthalpies.", "A label such as Co1 counts that element's sites, in the structure's order.", "The formation energy is relative to fcc Ca, Co's fitted energy, Mn's fitted energy and O₂'s fitted energy.", "In our tests on oxides, the gap in r²SCAN with a U missed measured ones by 0.5 eV on average, and was about as often too wide as too narrow.", "r²SCAN+U+rVV10 can choose the wrong magnetic order, or give one to a crystal that really has none."], "caution": "Some of these results are doubtful; see the notes after them.", "structure": {"cell": {"a": 4.897, "b": 4.9, "c": 10.028, "alpha": 80.64, "beta": 84.84, "gamma": 59.98}, "sites": [["Ca", "1a", 0.0059, 0.0043, -0.0018], ["Co", "1a", 0.3348, 0.7696, 0.7226], ["Co", "1a", 0.6769, 0.9152, 0.2735], ["Mn", "1a", 0.0118, 0.2484, 0.2783], ["Mn", "1a", 0.3464, 0.579, 0.2783], ["Mn", "1a", 0.6653, 0.1059, 0.718], ["Mn", "1a", 0.9998, 0.4408, 0.718], ["O", "1a", 0.0167, 0.615, 0.1722], ["O", "1a", 0.0092, 0.8842, 0.3704], ["O", "1a", 0.3359, 0.4685, 0.6253], ["O", "1a", 0.3278, 0.0742, 0.8239], ["O", "1a", 0.3399, 0.9478, 0.1716], ["O", "1a", 0.3424, 0.2174, 0.3709], ["O", "1a", 0.6695, 0.802, 0.6253], ["O", "1a", 0.6718, 0.3974, 0.8246], ["O", "1a", 0.6839, 0.2804, 0.1723], ["O", "1a", 0.6759, 0.5506, 0.3709], ["O", "1a", 1.0023, 0.1355, 0.6258], ["O", "1a", 0.9951, 0.7417, 0.824]], "relaxed_in": "r²SCAN+U+rVV10 (U = 2.3 eV on Co and 1.7 eV on Mn)", "before_relaxation": {"source": "a calculated one from the Alexandria database", "space_group": "P1", "cell": {"a": 5.007, "b": 5.012, "c": 10.789, "alpha": 82.77, "beta": 88.45, "gamma": 60.69}, "sites": [["Ca", "1a", 0, 0, 0], ["Co", "1a", 0.2783, 0.7795, 0.7332], ["Co", "1a", 0.7098, 0.9138, 0.2577], ["Mn", "1a", 0.0448, 0.2474, 0.2618], ["Mn", "1a", 0.3799, 0.5781, 0.2614], ["Mn", "1a", 0.6137, 0.1125, 0.7373], ["Mn", "1a", 0.9443, 0.4433, 0.7373], ["O", "1a", 0.0348, 0.615, 0.1634], ["O", "1a", 0.0515, 0.884, 0.348], ["O", "1a", 0.2743, 0.4686, 0.6497], ["O", "1a", 0.285, 0.0773, 0.8327], ["O", "1a", 0.3594, 0.9454, 0.1625], ["O", "1a", 0.3898, 0.2151, 0.348], ["O", "1a", 0.6076, 0.8021, 0.6497], ["O", "1a", 0.6537, 0.3799, 0.842], ["O", "1a", 0.7059, 0.274, 0.1636], ["O", "1a", 0.7203, 0.5538, 0.3481], ["O", "1a", 0.9097, 0.1682, 0.6435], ["O", "1a", 0.9586, 0.751, 0.8327]]}}, "values": {"formation_energy_eV_per_atom": -1.823, "energy_above_hull_meV_per_atom": 56, "band_gap_eV": 2.05, "gap_is_direct": false, "least_direct_gap_eV": 2.28, "density_g_per_cm3": 4.6, "volume_Å3_per_atom": 10.82, "magnetic_order": "ferromagnetic", "kind_of_order_is_decided_in_this_method": false, "net_moment_μB_per_formula_unit": 12.0, "dimensions_of_bonding": 2, "is_polar": true, "nearest_neighbours_Å": {"Mn–O": 1.87, "Co–O": 1.89, "Ca–O": 2.35}, "neighbours": {"Ca": "6 O (4 at 2.35 and 2 at 2.38 Å) [distorted CaO₆ trigonal prism]", "Co1 and Co2": "6 O at 1.89 to 1.94 Å [CoO₆ octahedron, angles 83 to 97°]", "Mn1, Mn2, Mn3 and Mn4": "6 O at 1.87 to 1.94 Å [MnO₆ octahedron, angles 83 to 98°]", "O1, O4, O5, O8, O9 and O12": "1 Co at 1.92 to 1.94 Å, 2 Mn at 1.93 to 1.94 Å and 1 Ca at 2.35 to 2.38 Å", "O2, O3, O6, O7, O10 and O11": "2 Mn at 1.87 to 1.88 Å and 1 Co at 1.89 to 1.90 Å"}, "shortest_distances_of_other_pairs_Å": {"Co–Mn": 2.82, "Mn–Mn": 2.82, "Ca–Co": 3.15, "Ca–Mn": 3.23}, "lowest_mixture_of_other_formulas": [{"formula": "MnO2", "space_group": "P4_2/mnm", "share_of_atoms": 0.395, "formation_energy_eV_per_atom": -1.849, "structure_is_from": "the Materials Project"}, {"formula": "Ca2Mn3O8", "space_group": "C2/m", "share_of_atoms": 0.342, "formation_energy_eV_per_atom": -2.432, "structure_is_from": "the Materials Project"}, {"formula": "Co3O4", "space_group": "Fd-3m", "share_of_atoms": 0.246, "formation_energy_eV_per_atom": -1.294, "structure_is_from": "the Materials Project"}, {"formula": "O2", "share_of_atoms": 0.018}], "energy_above_that_mixture_meV_per_atom": 56}, "notes_on_the_results": {"notes": ["DFT reaches this structure both by itself and after a learned potential has taken the relaxation's first steps. No distortion of lower symmetry was looked for, except any that an order of spins or orbitals brings, so the crystal may be unstable against one.", "The crystal's relaxation moved far from the starting structure.", "Through its 6 O, Ca shares edges with 2 Co and 4 Mn, and corners with 2 Co and 4 Mn. Through its 6 O, each Co shares edges with 1 Ca and 6 Mn, and a corner with 1 Ca. Through its 6 O, each Mn shares edges with 1 Ca, 3 Co and 3 Mn, and a corner with 1 Ca.", "The strongest bonds, judged by their lengths, form layers, and the shortest contact between those is O–O at 3.00 Å.", "Another structure of this formula, one from the Materials Project in space group C2, lies 2 meV per atom above the crystal, which counts as a tie, and has nearly the same volume.", "The magnetic order is undecided, since the lowest states are too close to rank with confidence.", "Occupations of the d shells' natural orbitals, out of 1 for each spin, with U = 2.3 eV on Co and 1.7 eV on Mn: Co1, majority 0.99 × 3, 0.35 × 2 and minority 0.99 × 3, 0.33, 0.32; Co2, majority 0.99 × 3, 0.35 × 2 and minority 0.99 × 3, 0.33, 0.32; Mn1, majority 0.99 × 3, 0.50 × 2 and minority 0.33, 0.32, 0.12 × 2, 0.11; Mn2, majority 0.99 × 3, 0.50 × 2 and minority 0.33, 0.32, 0.12 × 2, 0.11. Other sites are left out.", "The band gap is indirect, from a point near k = (0.25, 0, 0.25) to a point near k = (0.25, −0.31, 0). Both edges of the gap belong to the majority spin. The least direct gap within one spin lies at a point near k = (0.23, 0.04, 0). Here k is in the reciprocal axes of the conventional cell."]}, "run_times": {"relaxation_and_ground_state": ["The learned potential PET-OMat, first guess at the structure, which DFT may not use (19 atoms): 13 s on 4 vCPUs (Intel Xeon).", "r²SCAN+U+rVV10 single point, 63 runs: from 11 s (19 atoms, 60 k-points, light settings) to 1.7 min (76 atoms, 18 k-points, spin-polarised, light settings) on 16 vCPUs (AMD EPYC), summing to 41 min.", "r²SCAN+U+rVV10 search for the lowest filling of the orbitals, 3 runs (19 atoms, 12 k-points, spin-polarised, light settings): 14 to 16 min each on 4 vCPUs (AMD EPYC), summing to 45 min.", "r²SCAN+U+rVV10 relaxation, 9 runs (spin-polarised): from 27 s (19 atoms, 32 k-points, 2 steps) to 6.6 min (76 atoms, 64 k-points, 4 steps) on 16 vCPUs (AMD EPYC), summing to 16 min.", "r²SCAN+U+rVV10 single point with band energies, 2 runs (19 atoms, 256 k-points, spin-polarised): 86 s (bands at 106 k-points) and 94 s (bands at 173 k-points) on 16 vCPUs (AMD EPYC).", "Together these used 19 vCPU-hours."]}}